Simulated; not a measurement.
{"formula": "BaPdIn", "space_group": "C2/m", "property": "relaxed structure and formation energy", "method": {"name": "r²SCAN", "program": "dft", "known_error": "On alloys and other crystals with few anions or none in our tests, it missed measured formation enthalpies by 0.05 eV per atom and volumes by 1.5% on average. Its competing phases and elements may have used any of our builds. Put on one zero, their energies agreed within 0.13 meV per atom in nine of ten, but about one magnetic run in fifty ended in another state."}, "notes": ["A learned potential took the relaxation's first steps, and DFT finished it. No distortion of lower symmetry was looked for, except any that an order of spins or orbitals brings, so the crystal may be unstable against one.", "The hull is built from a list of measured and predicted phases of these elements, in the same method. Most of those were relaxed by a learned potential and then loosely by DFT, which in a few left the potential's cell as it was.", "In our tests the cohesive energies of 22 transition metals missed by 0.4 eV per atom on average, and a compound carries its elements' errors in proportion.", "The states at the Fermi level are averaged over about 0.1 eV.", "The formation energy is relative to bcc Ba, fcc Pd (ferromagnetic in r²SCAN, unlike the real metal; the moments lower that metal by about 10 meV per Pd atom) and tetragonal In."], "structure": {"cell": {"a": 12.833, "b": 4.641, "c": 6.012, "beta": 99.38}, "sites": [["Ba", "4i", 0.1203, 0, 0.3196], ["Pd", "4i", 0.2084, 0, 0.874], ["In", "4i", 0.4017, 0, 0.1756]], "relaxed_in": "r²SCAN", "before_relaxation": {"source": "a calculated one from the Alexandria database", "space_group": "C2/m", "cell": {"a": 12.816, "b": 4.751, "c": 6.045, "beta": 100.61}, "sites": [["Ba", "4i", 0.1183, 0, 0.3161], ["Pd", "4i", 0.208, 0, 0.8697], ["In", "4i", 0.4001, 0, 0.1833]]}}, "values": {"formation_energy_eV_per_atom": -0.687, "energy_above_hull_meV_per_atom": 0, "cohesive_energy_eV_per_atom": 3.53, "band_gap_eV": 0.0, "states_at_fermi_level_per_eV_per_atom": 0.56, "unenhanced_sommerfeld_coefficient_mJ_per_K2_per_mol_of_atoms": 1.31, "density_g_per_cm3": 6.74, "volume_Å3_per_atom": 29.44, "magnetic_order": "none", "dimensions_of_bonding": 3, "is_polar": false, "nearest_neighbours_Å": {"Pd–In": 2.71, "Ba–Pd": 3.07}, "neighbours": {"Ba": "4 Pd (1 at 3.07, 1 at 3.34 and 2 at 3.52 Å) and 7 In at 3.63 to 3.87 Å", "Pd": "3 In (2 at 2.71 and 1 at 2.82 Å), 2 Pd at 2.88 Å and 4 Ba (1 at 3.07, 1 at 3.34 and 2 at 3.52 Å)", "In": "3 Pd (2 at 2.71 and 1 at 2.82 Å), 1 In at 3.54 Å and 7 Ba at 3.63 to 3.87 Å"}, "lowest_mixture_of_other_formulas": [{"formula": "Ba2Pd2In", "space_group": "C2/c", "share_of_atoms": 0.417, "formation_energy_eV_per_atom": -0.656, "structure_is_by_analogy": true}, {"formula": "BaPd2In", "space_group": "Pmmn", "share_of_atoms": 0.333, "formation_energy_eV_per_atom": -0.701, "structure_is_from": "OQMD"}, {"formula": "BaIn2", "space_group": "Imma", "share_of_atoms": 0.25, "formation_energy_eV_per_atom": -0.655, "structure_is_from": "the Materials Project"}], "energy_above_that_mixture_meV_per_atom": -17}, "notes_on_the_results": {"notes": ["Another structure of this formula, one built by analogy with a form of SrPdIn, in space group Pnma, lies 21 meV per atom above the crystal.", "The relaxed crystal is itself among the listed phases, one from Alexandria.", "No lower state came from starting with parallel spins."]}, "run_times": {"relaxation_and_ground_state": ["The learned potential PET-MAD, first guess at the structure, which DFT may not use (6 atoms): 13 s on 4 vCPUs (AMD EPYC).", "r²SCAN single point, 5 runs (6 atoms): from 10 s (192 k-points, light settings) to 22 s (576 k-points) on 4 vCPUs (AMD EPYC), summing to 81 s.", "r²SCAN relaxation (6 atoms, 240 k-points, 8 steps): 15 s on 16 vCPUs (AMD EPYC).", "r²SCAN single point with band energies (6 atoms, 270 k-points, bands at 341 k-points): 11 s on 16 vCPUs (AMD EPYC).", "Together these used 13 vCPU-minutes."]}}